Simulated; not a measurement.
{"formula": "MoPt6In", "space_group": "P4/mmm", "property": "magnetic ground state among collinear orders", "method": {"name": "r²SCAN", "program": "dft", "known_error": "On metals with no moment on V to Ni or in an f shell in our tests, it told rightly whether a magnet has a net moment or is an antiferromagnet in 4 of 7, gave moments to 7 of 18 that have no magnetic order, and made weak magnets' moments several times too large. Its competing phases and elements may have used any of our builds. Put on one zero, their energies agreed within 0.13 meV per atom in nine of ten, but about one magnetic run in fifty ended in another state."}, "notes": ["The moments are spins alone, and a site's is that within a sphere whose radius is about 0.4 of its atom's shortest bond.", "The values with spin–orbit coupling rest on a further run, with no atom moved and the spins started along c. All the others leave it out.", "The polarisation is averaged over about 0.1 eV.", "r²SCAN can give a metal moments that are too large, or that the real one lacks, and can choose the wrong order."], "caution": "Some of these results are doubtful; see the notes after them.", "structure": {"cell": {"a": 3.971, "c": 7.992}, "sites": [["Mo", "1a", 0, 0, 0], ["Pt", "1c", 0.5, 0.5, 0], ["Pt", "1d", 0.5, 0.5, 0.5], ["Pt", "4i", 0, 0.5, 0.2383], ["In", "1b", 0, 0, 0.5]], "relaxed_in": "r²SCAN", "starting_structure": "a calculated one from the Alexandria database"}, "values": {"magnetic_order": "ferromagnetic", "kind_of_order_is_decided_in_this_method": false, "net_moment_μB_per_formula_unit": 1.1, "magnetisation_T": 0.1, "site_moments_μB": {"Mo": 0.87}, "spin_polarisation_at_fermi_level_percent": 52, "with_spin_orbit": {"sizes_of_spin_moments_μB": {"Mo": 0.88}, "net_spin_moment_μB_per_formula_unit": 1.12}, "without_it_on_the_same_k_points": {"sizes_of_spin_moments_μB": {"Mo": 0.92}, "net_spin_moment_μB_per_formula_unit": 1.17}, "list_of_orders": [{"order": "parallel spins", "energy_meV_per_magnetic_atom": 0}, {"order": "spins opposed in none of the Mo–Mo pairs at 3.97 Å and all at 7.98 Å", "energy_meV_per_magnetic_atom": 1.9}, {"order": "spins opposed in 1/4 of the Mo–Mo pairs at 3.97 Å and none at 7.98 Å", "energy_meV_per_magnetic_atom": 2.2}, {"order": "spins opposed in all of the Mo–Mo pairs at 3.97 Å and none at 7.98 Å (0.6 μB on Mo)", "energy_meV_per_magnetic_atom": 33}]}, "ground_state": {"method": "r²SCAN", "program": "dft", "energy_above_hull_meV_per_atom": 20}, "notes_on_the_results": {"notes": ["By their coarse meshes of k-points, the list's energies can be several meV off.", "The magnetic order is undecided, since the lowest states are too close to rank with confidence. One of them has opposed spins and no net moment, and the values are for another.", "This is the lowest state found from eight collinear starts. The list's distances and energies, per Mo, are from rougher runs with fewer k-points, on the structure relaxed from parallel spins. With the full k-points, and relaxed only where that promised a gain, the best other state lies 2.4 meV per Mo higher. The list leaves out further states, from +35 up."]}}